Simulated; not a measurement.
{"formula": "Pd8AgSe2", "space_group": "Cm", "property": "electric field gradients and quadrupole couplings", "method": {"name": "r²SCAN", "program": "dft", "known_error": "In our tests on 74 crystals, 83 quadrupole couplings of various elements lay typically 10% from the measured ones, and within 25% four times in five, though small ones can be far off."}, "notes": ["The gradients are for atoms at rest. Vzz is the tensor's principal value of largest size. A site's number counts its element's sites in the structure's order."], "caution": "Some of these results are doubtful; see the notes after them.", "structure": {"cell": {"a": 6.851, "b": 12.561, "c": 4.885, "beta": 122.59}, "sites": [["Pd", "2a", 0, 0, 0], ["Pd", "2a", 0.2224, 0, 0.6901], ["Pd", "4b", 0.1036, 0.3846, 0.7403], ["Pd", "4b", 0.3928, 0.1986, 0.0622], ["Pd", "4b", 0.4224, 0.3251, 0.5763], ["Ag", "2a", 0.6527, 0, 0.2769], ["Se", "4b", 0.1873, 0.1588, 0.3554]], "relaxed_in": "r²SCAN", "starting_structure": "a calculated one from the Alexandria database"}, "values": {"sites": {"Pd1": {"Vzz_1e21_V_per_m2": null}, "Pd2": {"Vzz_1e21_V_per_m2": null}, "Pd3": {"Vzz_1e21_V_per_m2": null}, "Pd4": {"Vzz_1e21_V_per_m2": null}, "Pd5": {"Vzz_1e21_V_per_m2": null}, "Ag": {"Vzz_1e21_V_per_m2": 4.65, "asymmetry": 0.24, "Vzz_axis": "at 72° to its shortest bond (to Pd)"}, "Se": {"Vzz_1e21_V_per_m2": 3.03, "asymmetry": 0.24}}}, "ground_state": {"method": "r²SCAN", "program": "dft", "energy_above_hull_meV_per_atom": 51, "magnetic_order": "none"}, "notes_on_the_results": {"notes": ["In 10²¹ V/m², Vzz comes out as +3.81 (asymmetry 0.44) at Pd1, −3.59 (asymmetry 0.59) at Pd2, +5.75 (asymmetry 0.40) at Pd3, +5.5 (asymmetry 0.96) at Pd4 and −4.98 (asymmetry 0.56) at Pd5. That isn't given as a value, since it's what is left of large parts that cancel, on which our codes have disagreed.", "By Löwdin's projections, Ag's d orbitals hold 9.87 electrons, and dxy + dx²−y² − (dxz + dyz)/2 − dz² is −0.02, with z along the axis of Vzz. These counts move charge from anions to cations, so they compare only between sites with like neighbours, and to about 0.03 electron. A positive imbalance makes Vzz more positive, but uneven p orbitals, which aren't counted, often outweigh it.", "At Se, a coarser mesh of k-points may change the gradient by up to a quarter, or by 0.04 × 10²¹ V/m² where it is small.", "Where the asymmetry is near 1, Vzz's sign and axis say little."]}, "run_times": {"this_property": ["r²SCAN single point with electric field gradients, 2 runs (11 atoms): 15 s (480 k-points) and 45 s (1,080 k-points) on 16 vCPUs (AMD EPYC).", "r²SCAN single point (11 atoms, 480 k-points): 53 s on 16 vCPUs (Intel Xeon).", "Together these used 30 vCPU-minutes."]}}